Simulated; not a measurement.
{"formula": "Cs4GeBr6", "space_group": "R-3c", "property": "electric field gradients and quadrupole couplings", "method": {"name": "r²SCAN+rVV10", "program": "dft", "known_error": "In our tests on 74 crystals, 83 quadrupole couplings of various elements lay typically 10% from the measured ones, and within 25% four times in five, though small ones can be far off."}, "notes": ["The gradients are for atoms at rest. Vzz is the tensor's principal value of largest size. A coupling is the size of eQVzz/h, for the isotope's tabulated quadrupole moment Q (Stone, IAEA, INDC(NDS)-0833, 2021). A site's number counts its element's sites in the structure's order.", "The remaining notes are on the crystal's structure and ground state.", "The gap of a halide in r²SCAN+rVV10 is typically 25 to 35% too narrow, by our tests."], "values": {"sites": {"Cs1": {"Vzz_1e21_V_per_m2": -11.2, "asymmetry": 0.0, "isotope": "133Cs", "quadrupole_coupling_size_MHz": 0.927, "highest_NQR_line_MHz": 0.199}, "Cs2": {"Vzz_1e21_V_per_m2": -5.38, "asymmetry": 0.11, "isotope": "133Cs", "quadrupole_coupling_size_MHz": 0.446, "highest_NQR_line_MHz": 0.095}, "Ge": {"Vzz_1e21_V_per_m2": -0.24, "asymmetry": 0.0, "isotope": "73Ge", "quadrupole_coupling_size_MHz": 1.14, "highest_NQR_line_MHz": 0.19}, "Br": {"Vzz_1e21_V_per_m2": 14.9, "asymmetry": 0.14, "Vzz_axis": "towards a neighbouring Ge", "isotope": "79Br", "quadrupole_coupling_size_MHz": 111, "highest_NQR_line_MHz": 55.7}}}, "structure": {"cell": {"a": 13.378, "c": 17.118}, "sites": [["Cs", "6a", 0, 0, 0.25], ["Cs", "18e", 0.3711, 0, 0.25], ["Ge", "6b", 0, 0, 0], ["Br", "36f", 0.0248, 0.1851, 0.4039]], "relaxed_in": "r²SCAN+rVV10", "starting_structure": "a guess, made by putting other elements into another crystal's structure, and relaxing or resizing it with learned potentials"}, "ground_state": {"method": "r²SCAN+rVV10", "program": "dft", "energy_above_hull_meV_per_atom": 18, "magnetic_order": "none"}, "notes_on_the_results": {"notes": ["Among the atoms of Br, Vzz lies along 6 different directions.", "By Löwdin's projections, Br's p orbital along the axis of Vzz holds 1.70 electrons, and the two across it 1.83 each on average. These counts move charge from anions to cations, so they compare only between sites with like neighbours, and to about 0.03 electron. In our tests an imbalance of under 0.2 electron followed the gradient poorly."]}, "run_times": {"this_property": ["r²SCAN+rVV10 single point with electric field gradients (22 atoms, 54 k-points): 12 s on 16 vCPUs (Intel Xeon).", "r²SCAN+rVV10 single point (22 atoms, 54 k-points): 32 s on 16 vCPUs (Intel Xeon).", "Together these used 12 vCPU-minutes."]}}